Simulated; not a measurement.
{"formula": "BaCa2P2", "space_group": "P-3m1", "property": "lattice thermal conductivity", "of": {"temperature_K": 300}, "method": {"name": "the phonons' Boltzmann equation with three-phonon, four-phonon and isotope scattering, and wave-like tunnelling between branches, on forces from r²SCAN+rVV10", "program": "The DFT code, phono3py 4.13 and FourPhonon 1.3, with our own scripts for the force constants", "known_error": "In our test of r²SCAN near 300 K on 44 crystals that are bonded in three dimensions, it lay typically 13% above single crystals' measured values and 50% above polycrystals', and one in ten was off by a factor of 2."}, "notes": ["The crystal is taken as perfectly ordered, and any mixing of its elements on one kind of site, as in a solid solution, would usually lower the conductivity, and greatly if their masses differ widely.", "The conductivity is a mean over directions, for the perfect lattice as it is at 0 K, whether or not that survives to this temperature.", "The force constants were fitted to the forces in 114 randomly displaced supercells, with Born charges found by perturbation theory with r²SCAN.", "The strongest bonds set the cubic forces' share, which says little of a loosely held atom.", "The carriers' medians are weighted by the heat that each mode carries, and that of the free path needn't be the product of the other two. These medians follow whichever modes still carry the heat, so more scattering can raise them.", "Branches are counted from the lowest at each wavevector.", "The phonons' mesh has 2,601 wavevectors, and a listed mode's share of the heat is that of all its equivalent wavevectors together. The modes nearest Γ also stand for the longer waves that the mesh misses, so their shares, and those of the lowest frequencies, depend on the mesh.", "Tunnelling between branches is in the conductivity, and is left out of the shares of the heat and of the medians.", "The grains' walls are taken to scatter every phonon. The values by axis within one grain have the bulk crystal's tunnelling.", "Wavevectors q are in the reciprocal axes of the conventional cell.", "The remaining notes are on the crystal's structure and ground state.", "The gap in r²SCAN+rVV10 is typically 20 to 30% too narrow, by our tests."], "values": {"conductivity_W_per_m_K": 4.2, "conductivity_by_axis_W_per_m_K": {"a": 4.6, "b": 4.6, "c": 3.5}, "isotopically_pure_conductivity_W_per_m_K": 4.2, "conductivity_in_100_nm_grains_W_per_m_K": 2.7, "conductivity_by_axis_within_one_100_nm_grain_W_per_m_K": {"a": 3.0, "b": 3.0, "c": 1.9}, "frequency_below_which_heat_is_carried_in_100_nm_grains_cm-1": {"50%": 69, "90%": 253}, "percent_of_heat_by_the_lowest_three_branches_in_100_nm_grains": 55, "lattice_thermal_diffusivity_mm2_per_s": 3.3, "isochoric_heat_capacity_MJ_per_m3_K": 1.27, "heat_carriers": {"median_free_path_nm": 46, "median_speed_km_per_s": 2.5, "median_lifetime_ps": 16, "percent_of_heat_capacity_that_carries_half_the_heat": 1.1}, "frequency_below_which_heat_is_carried_cm-1": {"50%": 47, "90%": 182}, "percent_of_heat_by_frequency_cm-1": {"0 to 50": 53, "50 to 100": 22, "100 to 150": 10, "150 to 200": 5, "200 to 250": 3, "250 to 300": 6}, "percent_of_heat_by_branch": {"1": 22, "2": 26, "3": 23, "4": 6, "5": 4, "6": 5, "7 to 15": 15}, "modes_that_carry_the_most_heat": [{"branch": 3, "at": "q = (1/17, 0, 0)", "equivalent_wavevectors": 6, "frequency_cm-1": 24, "speed_km_per_s": 4.9, "lifetime_ps": 86, "percent_of_heat": 5.6}, {"branch": 2, "at": "q = (1/17, 0, 1/9)", "equivalent_wavevectors": 6, "frequency_cm-1": 21, "speed_km_per_s": 3.1, "lifetime_ps": 180, "percent_of_heat": 4.2}, {"branch": 3, "at": "q = (0, 1/17, 1/9)", "equivalent_wavevectors": 6, "frequency_cm-1": 35, "speed_km_per_s": 5.0, "lifetime_ps": 45, "percent_of_heat": 2.8}, {"branch": 1, "at": "q = (1/17, 0, 1/9)", "equivalent_wavevectors": 6, "frequency_cm-1": 17, "speed_km_per_s": 2.5, "lifetime_ps": 150, "percent_of_heat": 2.3}, {"branch": 2, "at": "q = (1/17, 0, 0)", "equivalent_wavevectors": 6, "frequency_cm-1": 16, "speed_km_per_s": 3.3, "lifetime_ps": 73, "percent_of_heat": 2.2}, {"branch": 3, "at": "q = (0, 0, 1/9)", "equivalent_wavevectors": 2, "frequency_cm-1": 20, "speed_km_per_s": 4.3, "lifetime_ps": 100, "percent_of_heat": 1.9}, {"branch": 1, "at": "q = (1/17, 0, 0)", "equivalent_wavevectors": 6, "frequency_cm-1": 12, "speed_km_per_s": 2.6, "lifetime_ps": 100, "percent_of_heat": 1.8}, {"branch": 1, "at": "q = (0, 1/17, 1/9)", "equivalent_wavevectors": 6, "frequency_cm-1": 17, "speed_km_per_s": 2.5, "lifetime_ps": 110, "percent_of_heat": 1.6}], "heat_capacity_weighted_anharmonic_linewidth_percent_of_frequency": 1.6, "cubic_forces_at_classical_thermal_displacements_percent_of_harmonic": 18, "four_phonon_percent_of_heat_carrying_phonons_scattering": 7, "tunnelling_percent_of_conductivity": 2}, "structure": {"cell": {"a": 4.752, "c": 7.807}, "sites": [["Ba", "1a", 0, 0, 0], ["Ca", "2d", "1/3", "2/3", 0.3622], ["P", "2d", "1/3", "2/3", 0.7418]], "relaxed_in": "r²SCAN+rVV10", "starting_structure": "a calculated one, made by putting other elements into a structure from the Materials Project or the Crystallography Open Database and relaxing it with the learned potential PET-OMat"}, "ground_state": {"method": "r²SCAN+rVV10", "program": "dft", "energy_above_hull_meV_per_atom": 0, "magnetic_order": "none"}, "notes_on_the_results": {"notes": ["The conductivity would be 7% higher without four-phonon scattering, and 2% lower in the relaxation-time approximation.", "Our own correction for the longest sound waves, which phono3py's mesh samples poorly, gives 11% of the conductivity.", "Tunnelling isn't calculated again for the mean values without four-phonon scattering, with one isotope of each element and in grains, but is held at 0.10 W/(m K).", "By the fitted force constants, the lowest optical mode at Γ is 87 cm⁻¹, moving the atoms mostly perpendicular to c, with 51% of its kinetic energy on Ba, 29% on Ca and 20% on P; and the lowest mode of the waves that double the cell, at A, is 53 cm⁻¹, moving the atoms mostly perpendicular to c, with 92% of its kinetic energy on Ba.", "A separate calculation of its harmonic spectrum, by frozen waves, found no imaginary mode at its own wavevectors."]}, "run_times": {"this_property": ["Drawing of randomly displaced supercells: 1 s on 4 vCPUs (AMD EPYC).", "r²SCAN+rVV10 single point, 64 runs: from 5 s (20 atoms, 16 k-points) to 17 s (30 atoms, 18 k-points) on 16 vCPUs, summing to 10 min.", "r²SCAN+rVV10 single point, 54 runs: from 11 s (20 atoms, 2×2×2 k-mesh) to 23 s (25 atoms, 2×2×2 k-mesh) on 4 vCPUs (AMD EPYC), summing to 15 min.", "r²SCAN DFPT permittivity and Born charges with their ground state (5 atoms, 144 k-points, further k-points of its own for the field's response): 25 s on 4 vCPUs (AMD EPYC).", "phono3py and FourPhonon, phonon Boltzmann transport with three-phonon scattering and randomly sampled four-phonon processes, after a fit of force constants to given forces (5 atoms, 2,601 three-phonon q-points): 3.5 min on 16 vCPUs (Intel Xeon).", "Together these used 4.7 vCPU-hours."]}}